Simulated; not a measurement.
{"formula": "ZrRuZn4", "space_group": "F-43m", "property": "Bader charges", "method": {"name": "r²SCAN, with Bader's analysis of the density", "program": "our DFT code", "known_error": "In our tests on over 100 crystals, our DFT code's and VASP's mean charges of an element differed by 0.01 e in the median, and by about 0.3 e at most, in perchlorates, where our DFT code's match a calculation with all the electrons."}, "notes": ["A Bader charge is not an oxidation state: in a salt it's usually smaller, and in an alloy it also counts how the atoms share the space.", "Our own script averages the atoms' charges, and gives any maximum of the density on a bond between two like atoms of a non-metal or metalloid to those atoms.", "The remaining notes are on the crystal's structure and ground state.", "In an intermetallic compound, boride, carbide or silicide of a transition metal, the gap in r²SCAN can be too wide as well as too narrow."], "structure": {"cell": {"a": 7.018}, "sites": [["Zr", "4a", 0, 0, 0], ["Ru", "4c", 0.25, 0.25, 0.25], ["Zn", "16e", 0.6243, 0.6243, 0.6243]], "relaxed_in": "r²SCAN", "starting_structure": "a calculated one from the Alexandria database"}, "values": {"mean_charges_e": {"Zr": 1.59, "Ru": -0.84, "Zn": -0.19}, "mean_basin_volumes_Å3": {"Zr": 13.8, "Ru": 20.2, "Zn": 13.1}}, "ground_state": {"method": "r²SCAN", "program": "our DFT code", "energy_above_hull_meV_per_atom": 0, "magnetic_order": "none"}, "run_times": {"this_property": ["Our DFT code, r²SCAN single point with Bader charges (6 atoms, 432 k-points): 8 s on 4 vCPUs (AMD EPYC)."]}}